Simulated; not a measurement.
{"material": "amorphous In₆₂Zn₂₀Sn₁₈ oxide", "family": "amorphous oxide semiconductors", "design": {"base": "In", "second": "Zn", "second_percent": 20, "third": "Sn", "third_percent": 18, "fourth": null, "fourth_percent": 0}, "nominal_atomic_percent": {"In": 24.9, "O": 59.84, "Sn": 7.23, "Zn": 8.03}, "method": "One cell of this glass, which learned potentials quenched from the melt and DFT then relaxed. One cell's values scatter about the glass's. Springs kept the hot anions from pairing. So fast a quench leaves more disorder than a real glass has, and the composition may really crystallise or unmix. VASP then calculated the cells in r²SCAN+rVV10 at one k-point, without spin. A cell counts as relaxed if no force is over 0.15 eV/Å. A learned potential proposes how the ions follow a strain or a field, and directions in which it slides are pinned. That can leave one cell's modulus a fifth too high. The moduli are Voigt's averages, an upper bound. Neighbours are counted within 1.32 times the cation's usual distance to its three nearest anions, and their means are over the cations. The mean bond length averages each kind of bond's median. The formation energy is from the elements' crystals and molecules, whose runs had their own cutoff and k-meshes, with no correction. The electrons' responses are plain r²SCAN's. ε∞ is from our DFT code, by perturbation theory on a 3×3×3 mesh, with the cells as VASP had relaxed them. The ions' part of κ is VASP's, with Born charges from a finite field at one k-point. The spectrum is VASP's, of independent electrons on a 3×3×3 mesh, with the empty bands raised by HSE06's shift. Tauc's line is fitted where α is 30,000 to 200,000 per cm, and no gap is given where it ends well below the cells' lowest transitions. The index is at 633 nm, from our DFT code's ε∞, with that spectrum's dispersion.", "check_against_measurements": {"summary": "Against measurements on dense films and bulk glasses of oxides and oxynitrides, this method's mean error, and its root-mean-square error in a change, were: density 1% low and 5% (45 cases); Young's modulus 18% low and 21% (29 cases); index 1% high and 3% (34 cases); dielectric constant κ 3% low and 37% (76 cases); Tauc gap 13% low and 23% (31 cases, and 1 with no value). Over amorphous materials of all sorts, they were 1% high and 2% for 50 bond lengths, and 1% high and 13% for 53 coordination numbers. No formation energy or thermal conductivity was compared. Those cases had ε∞ from VASP's finite field at one k-point, so the index and κ with our DFT code's ε∞ haven't been compared with measurements.", "properties": {"density": {"bar": "met", "least_change_taken_as_resolved": "12%"}, "Young's modulus": {"bar": "missed, with an error in a change of 21% (23% among films), against a bar of 11% and 64% for predicting no change", "least_change_taken_as_resolved": "26%"}, "refractive index": {"bar": "missed, with an error in a change of 4.1% among films, against a bar of 3.5% and 19% for predicting no change", "least_change_taken_as_resolved": "7%"}, "dielectric constant κ": {"bar": "missed, with an error in a change of 37% (45% among films), against a bar of 15% and 90% for predicting no change", "least_change_taken_as_resolved": "57%"}, "mean bond length": {"bar": "missed, with an error in a change of 2.7% among films, against a bar of 2% and 22% for predicting no change", "least_change_taken_as_resolved": "4%"}, "mean coordination number": {"bar": "missed, with an error in a change of 13% (15% among films), against a bar of 10% and 69% for predicting no change", "least_change_taken_as_resolved": "17%"}}}, "atoms_in_the_cell": {"In": 26, "O": 61, "Sn": 7, "Zn": 8}, "density_g_per_cm3": 6.763, "youngs_modulus_gpa": 112.334, "mean_coordination": 5.39, "mean_bond_length_angstrom": 2.118, "formation_energy_ev_per_atom": -1.744, "static_dielectric_constant": 16.177, "refractive_index": 2.229, "bulk_modulus_gpa": 112.449, "shear_modulus_gpa": 42.12, "electronic_dielectric_constant": 4.572, "hse06_gap_between_levels_at_gamma_ev": 2.087, "failures": [], "structure_from_the_learned_potential": {"cubic_cell_side_angstrom": 10.947, "positions_angstrom": {"In": [[6.937, 2.762, 5.615], [0.588, 10.496, 0.065], [8.893, 10.496, 7.878], [6.072, 8.489, 7.714], [3.859, 8.354, 0.78], [8.841, 1.198, 0.189], [3.36, 4.873, 0.58], [10.772, 8.3, 5.235], [0.599, 5.446, 7.85], [0.511, 3.453, 1.73], [1.045, 0.166, 6.692], [7.755, 8.963, 5.062], [5.564, 0.558, 2.69], [2.221, 5.943, 3.472], [3.614, 10.785, 8.888], [0.783, 7.667, 1.429], [10.335, 3.082, 4.987], [10.741, 0.346, 3.323], [9.504, 5.438, 10.555], [9.37, 6.053, 3.446], [5.039, 5.852, 6.064], [6.367, 10.169, 10.36], [2.75, 9.986, 3.308], [8.35, 5.763, 6.927], [8.119, 3.367, 2.417], [3.764, 2.998, 7.286]], "O": [[2.228, 0.769, 10.155], [0.944, 10.077, 2.167], [7.107, 0.193, 1.18], [1.547, 5.632, 1.432], [0.835, 1.479, 4.967], [3.511, 6.756, 4.892], [6.738, 6.566, 8.078], [4.787, 9.131, 9.426], [5.27, 0.873, 9.741], [4.76, 2.117, 1.532], [6.643, 4.901, 2.41], [3.761, 0.956, 4.04], [3.007, 0.976, 7.187], [4.122, 9.499, 5.143], [6.857, 8.521, 0.664], [0.222, 7.05, 3.506], [10.619, 9.617, 9.247], [9.52, 10.277, 0.893], [9.669, 6.465, 8.599], [3.526, 3.74, 5.373], [7.739, 4.058, 8.353], [10.187, 10.023, 6.37], [8.455, 1.205, 9.053], [5.032, 3.992, 10.463], [9.003, 7.187, 5.442], [6.557, 9.746, 3.456], [2.07, 3.29, 0.178], [1.108, 7.11, 6.459], [8.826, 4.272, 4.229], [1.981, 3.691, 8.192], [0.063, 1.555, 8.038], [2.574, 7.961, 2.534], [7.694, 2.85, 0.442], [7.113, 10.05, 6.686], [6.193, 7.626, 5.559], [1.681, 6.496, 9.226], [6.57, 2.294, 3.599], [9.832, 2.113, 2.868], [1.002, 4.08, 3.88], [3.47, 4.271, 2.715], [2.201, 9.502, 7.741], [4.611, 4.85, 7.944], [7.421, 5.806, 10.719], [4.049, 10.315, 1.63], [1.732, 1.795, 2.397], [1.906, 8.789, 10.851], [9.966, 7.354, 0.396], [4.164, 7.458, 7.387], [10.881, 1.659, 0.138], [8.804, 2.04, 6.23], [8.04, 7.429, 2.684], [10.433, 3.845, 9.482], [5.003, 7.281, 2.305], [1.519, 9.559, 5.025], [10.121, 4.327, 6.77], [9.737, 4.685, 1.595], [5.444, 1.824, 6.639], [9.319, 9.701, 3.72], [4.367, 6.549, 10.685], [6.756, 4.787, 5.814], [7.759, 9.193, 9.103]], "Sn": [[1.104, 2.48, 9.548], [6.215, 5.036, 9.27], [2.569, 2.669, 4.007], [9.29, 2.792, 8.073], [2.788, 8.266, 6.167], [8.082, 9.426, 2.029], [6.628, 6.626, 1.424]], "Zn": [[5.133, 8.149, 3.999], [5.879, 2.309, 10.866], [4.492, 0.381, 5.815], [3.052, 1.481, 0.925], [3.541, 6.415, 8.893], [5.26, 3.639, 2.762], [1.177, 8.343, 9.011], [9.302, 8.191, 9.731]]}}, "structure_relaxed_by_dft": {"cubic_cell_side_angstrom": 10.928, "positions_angstrom": {"In": [[6.936, 2.755, 5.598], [0.582, 10.484, 0.053], [8.857, 10.501, 7.841], [6.046, 8.477, 7.691], [3.847, 8.347, 0.751], [8.829, 1.204, 0.198], [3.356, 4.866, 0.582], [10.745, 8.291, 5.221], [0.603, 5.439, 7.832], [0.513, 3.442, 1.726], [1.045, 0.168, 6.695], [7.724, 8.938, 5.037], [5.558, 0.557, 2.683], [2.202, 5.937, 3.467], [3.6, 10.756, 8.871], [0.77, 7.678, 1.44], [10.322, 3.073, 4.994], [10.733, 0.34, 3.336], [9.495, 5.432, 10.548], [9.342, 6.03, 3.46], [5.006, 5.816, 6.039], [6.355, 10.156, 10.341], [2.747, 9.979, 3.291], [8.329, 5.761, 6.922], [8.113, 3.357, 2.416], [3.782, 2.976, 7.302]], "O": [[2.222, 0.768, 10.131], [0.938, 10.058, 2.153], [7.097, 0.203, 1.174], [1.538, 5.633, 1.422], [0.846, 1.481, 4.974], [3.5, 6.749, 4.874], [6.732, 6.571, 8.09], [4.762, 9.104, 9.439], [5.26, 0.874, 9.691], [4.756, 2.116, 1.525], [6.642, 4.9, 2.418], [3.762, 0.955, 4.035], [3.01, 0.969, 7.169], [4.121, 9.482, 5.138], [6.855, 8.51, 0.652], [0.212, 7.04, 3.504], [10.594, 9.618, 9.214], [9.51, 10.254, 0.885], [9.662, 6.458, 8.581], [3.539, 3.745, 5.388], [7.725, 4.052, 8.355], [10.167, 10.013, 6.35], [8.43, 1.208, 9.049], [5.02, 3.98, 10.447], [8.982, 7.172, 5.436], [6.543, 9.729, 3.435], [2.077, 3.285, 0.18], [1.11, 7.087, 6.433], [8.795, 4.245, 4.248], [1.983, 3.68, 8.166], [0.061, 1.554, 8.035], [2.578, 7.958, 2.534], [7.684, 2.864, 0.434], [7.08, 10.039, 6.653], [6.184, 7.587, 5.542], [1.683, 6.473, 9.213], [6.571, 2.277, 3.586], [9.815, 2.101, 2.867], [0.998, 4.076, 3.888], [3.46, 4.265, 2.726], [2.192, 9.48, 7.728], [4.601, 4.84, 7.936], [7.416, 5.793, 10.707], [4.043, 10.312, 1.602], [1.734, 1.786, 2.402], [1.895, 8.776, 10.825], [9.946, 7.355, 0.391], [4.158, 7.449, 7.366], [10.865, 1.666, 0.149], [8.795, 2.01, 6.234], [8.03, 7.413, 2.677], [10.421, 3.839, 9.477], [4.985, 7.27, 2.28], [1.513, 9.55, 5.008], [10.105, 4.317, 6.761], [9.719, 4.678, 1.607], [5.457, 1.814, 6.638], [9.306, 9.683, 3.713], [4.376, 6.533, 10.663], [6.738, 4.772, 5.825], [7.731, 9.19, 9.069]], "Sn": [[1.109, 2.484, 9.535], [6.205, 5.033, 9.263], [2.576, 2.673, 4.012], [9.271, 2.79, 8.071], [2.779, 8.256, 6.151], [8.079, 9.405, 2.018], [6.615, 6.618, 1.415]], "Zn": [[5.103, 8.106, 3.988], [5.875, 2.295, 10.837], [4.505, 0.371, 5.808], [3.051, 1.461, 0.927], [3.542, 6.407, 8.87], [5.258, 3.633, 2.746], [1.159, 8.319, 8.994], [9.275, 8.18, 9.69]]}}, "run_times": ["r²SCAN response to a field in our DFT code, 4 runs (97 to 102 atoms): 30 to 36 s each on one H100."]}